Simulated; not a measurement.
{"formula": "RbBa2Ni2F11", "space_group": "I4/mmm", "property": "effective masses", "method": {"name": "r²SCAN+U without spin–orbit coupling or phonons, as the bare bands' conductivity masses, averaged over each edge's carriers at 300 K", "program": "The DFT code and BoltzTraP2 26.3.1"}, "notes": ["A carrier's mass is the harmonic mean over directions.", "The distance to the next band is the least at one k-point, among the states within 0.1 eV of the edge.", "The moments are held in their order, which a real crystal may have lost at 300 K. Another order, even of nearly the same energy, can halve or double a heavy mass.", "Values are capped at 50 mₑ. A heavier mass is only rough, and the interpolation's noise can make it far too light.", "These masses can depend strongly on the U, and with the same U two codes differed by a quarter in one of our tests. Real carriers in such a crystal may hop as small polarons, which are left out.", "The remaining notes are on the crystal's structure and ground state.", "In our tests on five chlorides and bromides, the gap in r²SCAN with a U was up to 1.5 eV too narrow. We have tested no fluoride, whose gap may be several eV too narrow.", "r²SCAN+U can choose the wrong magnetic order, or give one to a crystal that really has none."], "caution": "Some of these results are doubtful; see the notes after them.", "structure": {"cell": {"a": 5.723, "c": 15.713}, "sites": [["Rb", "2a", 0, 0, 0], ["Ba", "4d", 0, 0.5, 0.25], ["Ni", "4e", 0, 0, 0.378], ["F", "2b", 0, 0, 0.5], ["F", "4e", 0, 0, 0.249], ["F", "16m", 0.2244, 0.2244, 0.3709]], "relaxed_in": "r²SCAN+U (U = 2.4 eV on Ni)", "starting_structure": "a calculated one, made by putting other elements into a structure from the Materials Project or the Crystallography Open Database and relaxing it with the learned potential PET-OMat"}, "values": {"electron_mass_mₑ": 7.0, "electron_masses_by_direction_mₑ": {"in the ab plane": 4.7, "along c": "over 50"}, "electron_density_of_states_mass_mₑ": 7.9, "effective_density_of_conduction_states_at_300_K_per_cm3": 5.6e+20, "distance_to_the_next_conduction_band_of_its_spin_eV": 0.0, "hole_mass_mₑ": 16, "hole_masses_by_direction_mₑ": {"in the ab plane": 11, "along c": "over 50"}, "hole_density_of_states_mass_mₑ": 9.2, "effective_density_of_valence_states_at_300_K_per_cm3": 7e+20, "distance_to_the_next_valence_band_of_its_spin_eV": 0.05}, "ground_state": {"method": "r²SCAN+U", "program": "dft", "energy_above_hull_meV_per_atom": 13, "magnetic_order": "antiferromagnetic"}, "notes_on_the_results": {"notes": ["Electrons: 4.65 mₑ in the ab plane and 43000 along c, with a harmonic mean of 6.97. Their density-of-states mass, with all bands and valleys, is 7.88 mₑ. Two bands of one spin meet at the edge, to within 5 meV.", "Holes: 11.0 mₑ in the ab plane and 130 along c, with a harmonic mean of 15.9. Their density-of-states mass, with all bands and valleys, is 9.23 mₑ. At the edge's own wavevector, the next band of its spin lies 0.40 eV lower. Among the states within 0.1 eV of the edge, that vertical distance falls to about 0.05 eV.", "The gap of these bands, 1.39 eV, is well under HSE06's, 3.23, but HSE06 can overstate the gaps of such compounds, so either may be the nearer.", "The magnetic cell is twice as large as the crystal's primitive cell. That folds the bands, so the next band can be the same one, brought from another wavevector."], "on_the_method": {"known_error": "We have no test on magnets or on bands as narrow as its electrons' and holes', whose masses depend strongly on the functional and the U, and whose real carriers often hop as small polarons."}}, "run_times": {"this_property": ["r²SCAN+U single point with band energies, 8 runs (32 atoms, 100 k-points, spin-polarised): from 22 s (bands at 18 k-points) to 2.7 min (bands at 160 k-points) on 16 vCPUs, summing to 9.1 min.", "BoltzTraP2, band interpolation and Boltzmann transport (32 atoms, 8 bands, 83 irreducible k-points): 7 s on 4 vCPUs (AMD EPYC).", "Together these used 2.4 vCPU-hours."]}}